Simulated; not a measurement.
{"formula": "Ba2BiRuO6", "space_group": "Fm-3m", "property": "Bader charges", "method": {"name": "r²SCAN, with Bader's analysis of the density", "program": "our DFT code", "known_error": "In our tests on over 100 crystals, our DFT code's and VASP's mean charges of an element differed by 0.01 e in the median, and by about 0.3 e at most, in perchlorates, where our DFT code's match a calculation with all the electrons."}, "notes": ["A Bader charge is not an oxidation state: in a salt it's usually smaller, and in an alloy it also counts how the atoms share the space.", "Our own script averages the atoms' charges, and gives any maximum of the density on a bond between two like atoms of a non-metal or metalloid to those atoms.", "The values leave out spin–orbit coupling.", "The remaining notes are on the crystal's structure and ground state.", "With spin–orbit coupling a gap in r²SCAN is usually too narrow, so it needn't be nearer the real one than the gap without.", "The magnetic orders were compared without spin–orbit coupling, which is strong on Ru, and can change which is lowest.", "r²SCAN can choose the wrong magnetic order, or give one to a crystal that really has none."], "caution": "The crystal's structure or ground state is in some doubt; see the notes after the results.", "structure": {"cell": {"a": 8.487}, "sites": [["Ba", "8c", 0.25, 0.25, 0.25], ["Bi", "4a", 0, 0, 0], ["Ru", "4b", 0.5, 0.5, 0.5], ["O", "24e", 0.2691, 0, 0]], "relaxed_in": "r²SCAN", "starting_structure": "a calculated one from the Alexandria database"}, "values": {"mean_charges_e": {"Ba": 1.6, "Bi": 2.0, "Ru": 2.11, "O": -1.22}, "mean_basin_volumes_Å3": {"Ba": 23.3, "Bi": 15.6, "Ru": 9.7, "O": 13.5}}, "ground_state": {"method": "r²SCAN", "program": "our DFT code", "energy_above_hull_meV_per_atom": 0, "magnetic_order": "antiferromagnetic"}, "notes_on_the_results": {"notes": ["The remaining notes are on the crystal's structure and ground state.", "Without a U, the gap in r²SCAN of a compound with moments on an open d shell can be several times too narrow."]}, "run_times": {"this_property": ["Our DFT code, r²SCAN single point with Bader charges (20 atoms, 108 k-points, spin-polarised): 57 s on 4 vCPUs (AMD EPYC)."]}}